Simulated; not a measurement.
{"reaction": "[Pt(H₂O)₄]²⁺ + C₂H₃N₃ ⇌ [Pt(C₂H₃N₃)(H₂O)₃]²⁺ + H₂O", "what": "Binding of C₂H₃N₃, to give Pt(II) with 1 × 1,2,4-triazole, at a net charge of +2", "ligand": {"name": "1,2,4-triazole", "as_a_neutral_molecule": "C₂H₃N₃", "SMILES_without_its_movable_protons,_and_with_its_donors_numbered": "c1[n:3]c[n-:1][n:2]1"}, "about": "An equilibrium in water at 25 °C and infinite dilution, of the sort that decides what wet etches, cleans and polishes dissolve and keep in solution. A complex here has one central atom, and is given in its lowest form found, with whatever number of bound waters that has. Ions and ligands are crossed to fill series, so many of these species would really precipitate, polymerise or react further, or form too slowly to be seen, and none of that is considered.", "series": ["Binding of C₂H₃N₃, to give M(II) with 1 × 1,2,4-triazole, at a net charge of +2", "Binding of L, with a charge of 0, to give Pt(II) with 1 × L, at a net charge of +2", "Binding of C₂H₃N₃, to give Pt(II) with n × 1,2,4-triazole, at a net charge of +2"], "method": {"solvent": "There are two models of the water, both inside a continuum. The fuller one gives each solute 12 explicit outer waters, beyond any that are bound to its centre. The other has no outer waters. The continuum has no hydrogen bonds, and hydrates small or highly charged ions too weakly, so without outer waters a reaction that neutralises charge is often too favourable by many powers of ten.", "structures": "The learned potential OrbMol-v2, with a cheap continuum and corrections from DFT, searched the number of bound waters, the donors, the protons' places, the shape and the conformation. The lowest forms were then relaxed in B3LYP-D4 by PySCF, in C-PCM water with SMD's radii, with def2-SVP on H to F, def2-TZVP on heavier atoms (less the main groups' f functions), and diffuse functions on N, chalcogens and halogens. They were ranked by their free energy in ωB97M-V, the main method, less 8 kJ/mol for each bound water, which is our estimate of its gain from outer waters. The lowest was given outer waters, as were any close second and any likely form with one or two more bound waters, which may last only among outer ones. The lowest of those was then taken, by that method and the potential's vibrations, or by DFT's own where those were in doubt. It's used in every method. The model with no outer waters uses the form from which that cluster was begun, which needn't be its own lowest. Except under its clusters, a species is described below as it is with no outer waters.", "outer_waters": "The learned potential searched about 250 arrangements of the outer waters on that form, and B3LYP-D4 relaxed the whole of the likeliest cluster in which the solute keeps its protons and ligands. Its vibrations are from one-sided differences of DFT's forces, less the potential's estimate of their anharmonic error. A solute X has the chemical potential of X(H₂O)₁₂, less that of (H₂O)₁₂ at a twelfth of the liquid's concentration. One minimum so stands for the liquid's many arrangements. Bound waters may come off as it relaxes, which leaves more than 12 outer ones, and those further ones are subtracted at water's own chemical potential. The solute's conformation isn't searched again among the waters, so it may keep an inner hydrogen bond that they would really open. A free ligand, or an ion with only water's ligands, usually has the mean of two or three independent searches. Any CCSD(T) value with outer waters is ωB97M-V's, plus what CCSD(T) changes in the reaction without them, in which each proton is for this counted as H₃O⁺ less H₂O. There is none if a species has another form among the waters.", "free_energies": "All methods share the terms for nuclear motion: a rigid rotor with B3LYP-D4's unscaled harmonic vibrations, from differences of its forces, with Grimme's free-rotor entropy for modes under about 100 cm⁻¹. Small imaginary wavenumbers, which waters' nearly free turns often give, count as real. The terms include the spin's multiplicity and the symmetry number, which for a complex and its clusters is that of its donors on the nearest ideal polyhedron, halved if it's chiral and its ligand isn't. A linear complex has the whole molecule's, if that is larger. Other forms, conformers and orbital degeneracy aren't counted. Solutes are at 1 mol/L, and water is the pure liquid.", "energies": "Final energies are single points by PySCF, in the def2-TZVPD basis with density fitting, in SMD's continuum of water at 25 °C, with SMD18's radii for Br and I and at least 2 Å for each metal. Elements past Kr have def2's scalar-relativistic core potentials, and there is no other relativity, no spin–orbit coupling and no counterpoise correction. The second continuum is C-PCM, with 1.2 times the van der Waals radii (1.32 Å for H, and at least 2.4 Å for metals) and no surface tensions. The values in a vacuum are on the same structures. There most ions with two or more negative charges don't bind their last electrons, which only the basis holds in. CCSD(T) is a composite estimate of its basis limit in a vacuum, with ωB97M-V's solvation energy added: Hartree–Fock in quadruple zeta, MP2's correlation extrapolated from triple and quadruple zeta (both by PySCF), and Psi4's DLPNO-CCSD(T) less its local MP2 in triple zeta, with its normal cut-offs, but for a tight one on pairs and looser ones on triples. The bases are jun-cc-pV(n+d)Z for H, B to F and Al to Cl, cc-pwCVnZ for the d block, and aug-cc-pwCVnZ less its highest diffuse shell for the heavier p block, with core potentials from Cu on. The d block's outer cores and the heavier p block's d shells are correlated, and other cores are frozen. On 14 small reactions of ours, the local approximation was 0.014 eV (0.6% of their mean size) from canonical CCSD(T) on average, and at most 0.04 eV (3%), and bound every complex a little too weakly.", "water": "With outer waters, a water molecule's chemical potential is the step from (H₂O)₁₂ to (H₂O)₁₃, by the means of about 16 searches of each. Without them, it's that of one molecule in the continuum, at 55.34 mol/L.", "properties": "Charges, spins and Wiberg's bond orders are of ωB97M-V's orbitals in SMD, in intrinsic atomic orbitals that are built on the free atoms' Hartree–Fock orbitals. The frontier levels are that calculation's too, where the lowest empty one is often a diffuse state, and the dipole is about the centre of mass.", "tests": "Of 464 species that were searched again with twice the starts, 13 came out over 14 kJ/mol lower with outer waters, which is 2.5 powers of ten in a constant, and 13 as much higher. The largest fall was 25 kJ/mol. Of 925 searches of outer waters on ions that had several, 1 ended over 25 kJ/mol above their middle one, or the lower of two. Such a stray is left out, but wouldn't be noticed in a complex with a ligand, which nearly always has only one. In 189 reactions with no outer waters, ωB97M-V/def2-QZVPPD was 2.9 kJ/mol from the main method on average (4.2% of their free energies' mean size). In 189 reactions with no outer waters, ωB97M-V by Psi4 was 0.9 kJ/mol from the main method on average (1.3% of their free energies' mean size).", "runs": "The runs below include those on rival forms, whose warnings needn't apply to the forms that are used."}, "results": [{"model": "with 12 outer waters", "equation": "[Pt(H₂O)₄]²⁺ + C₂H₃N₃ ⇌ [Pt(C₂H₃N₃)(H₂O)₃]²⁺ + H₂O", "known_error": "Against 553 binding constants that were measured, or follow from measured constants, ωB97M-V's values with 12 outer waters were 2.5 powers of ten off on average (50% of their mean size), with a mean error of +1.8. The other methods' average misses were: PBE0-D3(BJ) 3.3, r²SCAN-D4 2.9, CCSD(T) 2.5 (on 131). Between like-charged cases that differ only in the ion or the ligand, the 2741 changes were off by 67% of their measured mean size, and 92% of the 1754 of a power of ten or more had the right sign. Within one oxidation state, the 2708 changes were off by 67% of their measured mean size, and 92% of the 1736 of a power of ten or more had the right sign. The check of ωB97M-V, whose marks were 2 powers of ten, 50% and 85%, was missed. For the 270 with a ligand that we class, like this one, as binding by one donor, the mean error was +0.3, with a standard deviation of 1.9. For the 78 with this case's charges, the mean error was +2.4, with a standard deviation of 1.8. Too few have this ion or this ligand to give an error for those.", "scatter": "Independent searches of one solute's outer waters scatter by about 6 kJ/mol, which here is a standard deviation of about 1.3 in the value.", "log₁₀ K of binding": {"ωB97M-V": 10.4, "PBE0-D3(BJ)": 11.5, "r²SCAN-D4": 11.6, "CCSD(T)": 11.6}, "agreement": "The 4 methods agree in sign, and span 1.2, or 12% of ωB97M-V's value. They share the structures and the model of the water, whose errors aren't in that spread."}, {"model": "with no outer waters", "equation": "[Pt(H₂O)₄]²⁺ + C₂H₃N₃ ⇌ [Pt(C₂H₃N₃)(H₂O)₃]²⁺ + H₂O", "known_error": "Against 553 binding constants that were measured, or follow from measured constants, ωB97M-V's values with no outer waters were 9.3 powers of ten off on average (185% of their mean size), with a mean error of +9.3. The other methods' average misses were: PBE0-D3(BJ) 10.0, r²SCAN-D4 10.1, LC-ωPBE-D3(BJ) 10.4, CCSD(T) 9.1 (on 188). Between like-charged cases that differ only in the ion or the ligand, the 2741 changes were off by 121% of their measured mean size, and 93% of the 1754 of a power of ten or more had the right sign. Within one oxidation state, the 2708 changes were off by 120% of their measured mean size, and 93% of the 1736 of a power of ten or more had the right sign. The check of ωB97M-V, whose marks were 2 powers of ten, 50% and 85%, was missed. For the 270 with a ligand that we class, like this one, as binding by one donor, the mean error was +6.9, with a standard deviation of 5.1. For the 78 with this case's charges, the mean error was +4.3, with a standard deviation of 3.5. Too few have this ion or this ligand to give an error for those.", "log₁₀ K of binding": {"ωB97M-V": 12.0, "PBE0-D3(BJ)": 13.7, "r²SCAN-D4": 13.4, "LC-ωPBE-D3(BJ)": 13.5, "CCSD(T)": 13.2}, "agreement": "The 5 methods agree in sign, and span 1.7, or 14% of ωB97M-V's value. They share the structures and the model of the water, whose errors aren't in that spread.", "in_another_continuum": {"ωB97M-V in C-PCM": 16.5}}], "free_energy's_parts_kJ_per_mol": {"ωB97M-V energy in a vacuum": -240.1, "ωB97M-V SMD solvation": 155.5, "B3LYP-D4 nuclear motion, with spin and symmetry": 16.2, "total with no outer waters": -68.4, "ωB97M-V change to the model with outer waters": 8.9, "total with 12 outer waters": -59.5}, "species": [{"species": "[Pt(H₂O)₄]²⁺", "spin": "singlet", "spins_tried": ["singlet"], "coordination_number": 4, "shape": "square planar", "bonds_to_the_centre": [{"donor": "H₂O", "B3LYP-D4_lengths_Å": [2.039, 2.04, 2.04, 2.041], "ωB97M-V_bond_orders": [0.38, 0.38, 0.38, 0.38]}], "ωB97M-V_charges_e": {"Pt": 0.98, "H₂O, on average": 0.25}, "most_positive_proton": {"on": "O", "ωB97M-V_charge_e": 0.46, "B3LYP-D4_bond_length_Å": 0.976}, "ωB97M-V_levels_eV": {"highest filled": -10.311, "lowest empty": 0.051}, "ωB97M-V_dipole_D": 0.65, "ωB97M-V_SMD_solvation_energy_kJ_per_mol": -997.2, "CCSD_T1_diagnostic": 0.0139, "B3LYP-D4_zero_point_energy_kJ_per_mol": 272.6, "B3LYP-D4_symmetric_stretch_of_the_bonds_to_the_centre_cm⁻¹": 499, "symmetry_number": 8, "searched": {"relaxations by the learned potential": 264, "constitutions ranked by DFT": 3, "forms that DFT began to relax": 5}, "its_clusters_with_outer_waters": [{"hydrogen_bonds_given_to_the_outer_waters": 8, "hydrogen_bonds_taken_from_them": 1, "ωB97M-V_charge_on_them_e": 0.76, "B3LYP-D4_bonds_to_the_centre_Å": {"H₂O": [2.037, 2.038, 2.044, 2.045]}, "ωB97M-V_chemical_potential_less_that_with_no_outer_waters_kJ_per_mol": -75.3}, {"hydrogen_bonds_given_to_the_outer_waters": 8, "hydrogen_bonds_taken_from_them": 2, "ωB97M-V_charge_on_them_e": 0.74, "B3LYP-D4_bonds_to_the_centre_Å": {"H₂O": [2.038, 2.041, 2.043, 2.046]}, "ωB97M-V_chemical_potential_less_that_with_no_outer_waters_kJ_per_mol": -69.6}, {"hydrogen_bonds_given_to_the_outer_waters": 8, "hydrogen_bonds_taken_from_them": 2, "ωB97M-V_charge_on_them_e": 0.74, "B3LYP-D4_bonds_to_the_centre_Å": {"H₂O": [2.037, 2.042, 2.043, 2.05]}, "ωB97M-V_chemical_potential_less_that_with_no_outer_waters_kJ_per_mol": -62.2}]}, {"species": "C₂H₃N₃", "spin": "singlet", "the_ligands'_movable_protons_are_on": {"ring N (like atom 1)": 1}, "most_positive_proton": {"on": "N", "ωB97M-V_charge_e": 0.378, "B3LYP-D4_bond_length_Å": 1.02}, "ωB97M-V_most_negative_donor's_charge_e": -0.51, "ωB97M-V_levels_eV": {"highest filled": -10.079, "lowest empty": 1.347}, "ωB97M-V_dipole_D": 4.02, "ωB97M-V_SMD_solvation_energy_kJ_per_mol": -46.5, "CCSD_T1_diagnostic": 0.0138, "B3LYP-D4_zero_point_energy_kJ_per_mol": 157.5, "symmetry_number": 1, "searched": {"relaxations by the learned potential": 132, "constitutions ranked by DFT": 2, "forms that DFT began to relax": 2}, "its_clusters_with_outer_waters": [{"hydrogen_bonds_given_to_the_outer_waters": 1, "hydrogen_bonds_taken_from_them": 3, "ωB97M-V_charge_on_them_e": -0.1, "ωB97M-V_chemical_potential_less_that_with_no_outer_waters_kJ_per_mol": 20.5}, {"hydrogen_bonds_given_to_the_outer_waters": 1, "hydrogen_bonds_taken_from_them": 3, "ωB97M-V_charge_on_them_e": -0.1, "ωB97M-V_chemical_potential_less_that_with_no_outer_waters_kJ_per_mol": 21.4}, {"hydrogen_bonds_given_to_the_outer_waters": 1, "hydrogen_bonds_taken_from_them": 2, "ωB97M-V_charge_on_them_e": -0.1, "ωB97M-V_chemical_potential_less_that_with_no_outer_waters_kJ_per_mol": 20.8}]}, {"species": "[Pt(C₂H₃N₃)(H₂O)₃]²⁺", "spin": "singlet", "spins_tried": ["singlet"], "coordination_number": 4, "shape": "square planar", "opposite_each_other": ["H₂O and H₂O", "H₂O and ring N (like atom 1) of C₂H₃N₃"], "bonds_to_the_centre": [{"donor": "ring N (like atom 1) of C₂H₃N₃", "B3LYP-D4_lengths_Å": [1.985], "ωB97M-V_bond_orders": [0.52]}, {"donor": "H₂O", "B3LYP-D4_lengths_Å": [2.042, 2.048, 2.076], "ωB97M-V_bond_orders": [0.38, 0.36, 0.31]}], "ωB97M-V_charges_e": {"Pt": 0.93, "C₂H₃N₃": 0.39, "H₂O, on average": 0.23}, "the_ligands'_movable_protons_are_on": {"ring N (like atom 3)": 1}, "most_positive_proton": {"on": "O", "ωB97M-V_charge_e": 0.459, "B3LYP-D4_bond_length_Å": 0.976}, "ωB97M-V_levels_eV": {"highest filled": -10.242, "lowest empty": 0.304}, "ωB97M-V_dipole_D": 6.87, "ωB97M-V_SMD_solvation_energy_kJ_per_mol": -857.3, "CCSD_T1_diagnostic": 0.0147, "B3LYP-D4_zero_point_energy_kJ_per_mol": 368.8, "symmetry_number": 2, "searched": {"relaxations by the learned potential": 528, "constitutions ranked by DFT": 23, "forms that DFT began to relax": 11}, "B3LYP-D4_harmonic_wavenumbers_cm⁻¹": "49 92 107 121 177 181 184 217 241 294 305 345 451 480 489 619 627 671 689 700 770 802 843 878 903 943 978 1000 1090 1127 1172 1236 1358 1456 1553 1574 1584 1586 1589 3290 3303 3401 3567 3687 3698 3723 3753 3764", "B3LYP-D4_atoms_Å": "Pt 0.000 0.000 0.000; C 2.587 -2.751 -1.395; N 3.068 -1.715 -2.135; C 2.326 -0.633 -1.828; N 1.429 -1.012 -0.934; N 1.586 -2.340 -0.656; H 2.986 -3.763 -1.426; H 2.448 0.364 -2.243; O 0.480 1.712 -1.015; O -0.424 -1.716 1.024; O -1.525 0.970 1.021; H 0.548 2.489 -0.429; H -2.136 1.450 0.432; H 0.162 -2.418 0.643; H 3.845 -1.745 -2.798; H -1.198 1.627 1.662; H -0.189 1.937 -1.689; H -1.345 -2.010 0.894", "its_clusters_with_outer_waters": [{"hydrogen_bonds_given_to_the_outer_waters": 6, "hydrogen_bonds_taken_from_them": 1, "ωB97M-V_charge_on_them_e": 0.58, "B3LYP-D4_bonds_to_the_centre_Å": {"ring N (like atom 1) of C₂H₃N₃": [1.992], "H₂O": [2.033, 2.047, 2.057]}, "ωB97M-V_chemical_potential_less_that_with_no_outer_waters_kJ_per_mol": -48.2}], "the_first_cluster's_B3LYP-D4_atoms_Å": "Pt 0.000 0.000 0.000; C 2.144 -2.709 -2.088; N 2.739 -1.615 -2.631; C 2.155 -0.545 -2.061; N 1.242 -0.982 -1.208; N 1.228 -2.348 -1.219; H 2.400 -3.735 -2.346; H 2.392 0.496 -2.266; O 0.531 1.771 -0.845; O -0.493 -1.807 0.826; O -1.328 0.932 1.264; H 0.792 2.461 -0.160; H -2.122 1.292 0.738; H -0.098 -2.496 0.244; H 3.512 -1.604 -3.353; H -0.984 1.721 1.787; H -0.244 2.170 -1.348; H -1.487 -1.965 0.882; O 3.931 -2.697 -6.861; H 3.155 -3.272 -6.763; H 3.658 -2.031 -7.512; O -3.094 -2.030 1.177; H -3.079 -1.599 2.064; H -3.434 -2.927 1.324; O -4.634 -0.429 -0.518; H -4.557 -0.784 -1.417; H -4.109 -1.045 0.045; O -0.801 3.034 2.749; H -1.037 2.654 3.632; H -1.600 3.523 2.440; O -1.541 2.962 -1.951; H -1.413 3.836 -1.486; H -1.574 3.152 -2.901; O -3.300 1.894 -0.114; H -3.843 1.097 -0.349; H -2.835 2.191 -0.929; O -1.587 1.716 5.017; H -2.330 2.128 5.483; H -1.971 0.930 4.567; O 1.054 3.679 0.891; H 1.960 3.904 1.151; H 0.559 3.475 1.720; O 4.713 -1.553 -4.489; H 4.446 -1.978 -5.342; H 5.520 -2.014 -4.214; O -2.354 -0.502 3.401; H -1.930 -0.023 2.650; H -1.674 -1.120 3.714; O -1.091 5.088 -0.368; H -1.783 4.896 0.304; H -0.265 4.757 0.041; O -2.974 4.144 1.471; H -3.749 4.588 1.848; H -3.314 3.366 0.974"}], "run_times": ["a search by a learned potential (OrbMol-v2, with a cheap continuum), with single points by B3LYP-D4 in C-PCM water in PySCF, 4 runs (3 to 21 atoms): 18 to 300 s each on 8 vCPUs (AMD EPYC, Intel Xeon).", "relaxation of the likeliest forms by B3LYP-D4 in C-PCM water, in PySCF, 3 runs (3 to 13 atoms): 17 to 214 s each on 4 vCPUs (AMD EPYC).", "a search by a learned potential (OrbMol-v2, with a cheap continuum), with single points and forces by B3LYP-D4 in C-PCM water in PySCF, 3 runs (13 to 21 atoms): 95 to 490 s each on 8 vCPUs (AMD EPYC).", "vibrations by B3LYP-D4 in C-PCM water, in PySCF, 4 runs (3 to 13 atoms): 5 to 333 s each on 4 vCPUs (AMD EPYC, Intel Xeon).", "def2-TZVPD single points in PySCF, in four functionals in SMD water, and in ωB97M-V also in C-PCM and a vacuum, 7 runs (3 to 18 atoms): 11 to 410 s each on 4 vCPUs (AMD EPYC).", "relaxation of the likeliest forms by B3LYP-D4 in C-PCM water, in PySCF, 3 runs (13 to 18 atoms): 69 to 481 s each on 8 vCPUs (AMD EPYC).", "a search of outer waters by a learned potential (OrbMol-v2, with a cheap continuum), 7 runs (44 to 54 atoms): 425 to 999 s each on 32 vCPUs (AMD EPYC, Intel Xeon).", "relaxation with outer waters by B3LYP-D4 in C-PCM water, in PySCF, 7 runs (44 to 54 atoms): 395 to 1,220 s each on 16 vCPUs (AMD EPYC, Intel Xeon).", "vibrations with outer waters by B3LYP-D4 in C-PCM water, in PySCF, 11 runs (44 to 54 atoms): 1,120 to 1,866 s each on 32 vCPUs (AMD EPYC, Intel Xeon).", "def2-TZVPD single points in PySCF, in three functionals in SMD water, 7 runs (44 to 54 atoms): 509 to 1,213 s each on 16 vCPUs (AMD EPYC, Intel Xeon).", "vibrations by B3LYP-D4 in C-PCM water, in PySCF (18 atoms): 265 s on 16 vCPUs (AMD EPYC)."]}